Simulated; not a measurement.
{"formula": "Ba3Cu2RuO9", "space_group": "C2/m", "property": "electric field gradients and quadrupole couplings", "method": {"name": "r²SCAN+U (U = 3 eV on Cu)", "program": "dft", "known_error": "In our tests on 74 crystals, none a known magnet or with a U, 83 quadrupole couplings lay typically 10% from the measured ones, but small ones can be far off, and in four salts with nearly degenerate d orbitals Fe's Mössbauer splittings were mostly 1.6 to 3 times too large."}, "notes": ["The gradients are for atoms at rest. Vzz is the tensor's principal value of largest size. A coupling is the size of eQVzz/h, for the isotope's tabulated quadrupole moment Q (Stone, IAEA, INDC(NDS)-0833, 2021). A site's number counts its element's sites in the structure's order.", "The gradients are those of the magnetic state, whose order, uneven filling of the orbitals or slight distortion can give a site a gradient or an asymmetry that the structure's symmetry forbids. Where it makes a site's atoms differ, the largest is given. An NQR line leaves out the hyperfine field of that order, which would split it.", "The remaining notes are on the crystal's structure and ground state.", "r²SCAN+U can choose the wrong magnetic order, or give one to a crystal that really has none."], "caution": "The crystal's structure or ground state is in some doubt; see the notes after the results.", "values": {"sites": {"Ba1": {"Vzz_1e21_V_per_m2": 10.9, "asymmetry": 0.2, "isotope": "137Ba", "quadrupole_coupling_size_MHz": 62.4, "highest_NQR_line_MHz": 31.4}, "Ba2": {"Vzz_1e21_V_per_m2": -4.27, "asymmetry": 0.35, "isotope": "137Ba", "quadrupole_coupling_size_MHz": 24.4, "highest_NQR_line_MHz": 12.4}, "Cu": {"Vzz_1e21_V_per_m2": -11.1, "asymmetry": 0.04, "Vzz_axis": "towards a neighbouring O", "isotope": "63Cu", "quadrupole_coupling_size_MHz": 59.0, "highest_NQR_line_MHz": 29.5}, "Ru": {"Vzz_1e21_V_per_m2": 6.03, "asymmetry": 0.04, "isotope": "101Ru", "quadrupole_coupling_size_MHz": 67.0, "highest_NQR_line_MHz": 20.1}, "O1": {"Vzz_1e21_V_per_m2": 17.1, "asymmetry": 0.06, "isotope": "17O", "quadrupole_coupling_size_MHz": 10.6, "highest_NQR_line_MHz": 3.16}, "O2": {"Vzz_1e21_V_per_m2": 15.8, "asymmetry": 0.14, "isotope": "17O", "quadrupole_coupling_size_MHz": 9.81, "highest_NQR_line_MHz": 2.93}, "O3": {"Vzz_1e21_V_per_m2": 3.64, "asymmetry": 0.63, "isotope": "17O", "quadrupole_coupling_size_MHz": 2.25, "highest_NQR_line_MHz": 0.633}, "O4": {"Vzz_1e21_V_per_m2": 7.1, "asymmetry": 0.19, "isotope": "17O", "quadrupole_coupling_size_MHz": 4.4, "highest_NQR_line_MHz": 1.31}}}, "structure": {"cell": {"a": 10.067, "b": 5.548, "c": 7.041, "beta": 93.85}, "sites": [["Ba", "2a", 0, 0, 0], ["Ba", "4i", 0.3314, 0, 0.679], ["Cu", "4i", 0.3366, 0, 0.1502], ["Ru", "2c", 0, 0, 0.5], ["O", "2b", 0, 0.5, 0], ["O", "4e", 0.25, 0.25, 0], ["O", "4i", 0.1491, 0, 0.3542], ["O", "8j", 0.0819, 0.2431, 0.6587]], "relaxed_in": "r²SCAN+U (U = 3 eV on Cu)", "starting_structure": "a calculated one from the Alexandria database"}, "ground_state": {"method": "r²SCAN+U", "program": "dft", "energy_above_hull_meV_per_atom": 77, "magnetic_order": "antiferromagnetic"}, "notes_on_the_results": {"notes": ["By Löwdin's projections, Cu's d orbitals hold 9.22 electrons, and dxy + dx²−y² − (dxz + dyz)/2 − dz² is −0.37, with z along the axis of Vzz. These counts move charge from anions to cations, so they compare only between sites with like neighbours, and to about 0.03 electron. A positive imbalance makes Vzz more positive, but uneven p orbitals, which aren't counted, often outweigh it.", "At Ba1, Ba2, Ru, O1, O2, O3 and O4, a coarser mesh of k-points may change the gradient by up to a quarter, or by 0.04 × 10²¹ V/m² where it is small.", "The remaining notes are on the crystal's structure and ground state.", "The crystal's relaxation began in space group P-3m1 with 15 atoms in the primitive cell, and didn't keep that symmetry.", "Against the structure on which the magnetic orders were first compared, the lowest one's relaxation strains the crystal by up to 5.1% and shifts atoms by up to 0.12 Å.", "The electrons with a U may settle in several states, and this is the lowest that a search found in this cell.", "The crystal comes out as a metal with its U, which suits insulators: a U favours moments, and an order of charges or orbitals that would open a gap can be missed.", "The ground state leaves out spin–orbit coupling, which is strong on Ru, and can change or remove the moments, and with them the order and any gap."]}, "run_times": {"this_property": ["r²SCAN+U single point with electric field gradients, 2 runs (30 atoms, spin-polarised): 2.0 min (128 k-points) and 2.5 min (240 k-points) on 16 vCPUs (AMD EPYC).", "r²SCAN+U single point (30 atoms, 240 k-points, spin-polarised): 2.3 min on 16 vCPUs (AMD EPYC).", "Together these used 1.8 vCPU-hours."]}}